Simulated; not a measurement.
{"formula": "LaCu5", "space_group": "P6/mmm", "property": "electric field gradients and quadrupole couplings", "method": {"name": "r²SCAN", "program": "dft", "known_error": "In our tests on 74 crystals, 83 quadrupole couplings of various elements lay typically 10% from the measured ones, and within 25% four times in five, though small ones can be far off."}, "notes": ["The gradients are for atoms at rest. Vzz is the tensor's principal value of largest size. A coupling is the size of eQVzz/h, for the isotope's tabulated quadrupole moment Q (Stone, IAEA, INDC(NDS)-0833, 2021). A site's number counts its element's sites in the structure's order."], "caution": "Some of these results are doubtful; see the notes after them.", "structure": {"cell": {"a": 5.146, "c": 4.067}, "sites": [["La", "1a", 0, 0, 0], ["Cu", "2c", "1/3", "2/3", 0], ["Cu", "3g", 0.5, 0, 0.5]], "relaxed_in": "r²SCAN", "starting_structure": "a calculated one from the Materials Project"}, "values": {"sites": {"La": {"Vzz_1e21_V_per_m2": 11.2, "asymmetry": 0.0, "isotope": "139La", "quadrupole_coupling_size_MHz": 55.7, "highest_NQR_line_MHz": 11.9}, "Cu1": {"Vzz_1e21_V_per_m2": -3.4, "asymmetry": 0.0, "Vzz_axis": "along c", "isotope": "63Cu", "quadrupole_coupling_size_MHz": 18.1, "highest_NQR_line_MHz": 9.05}, "Cu2": {"Vzz_1e21_V_per_m2": 5.65, "asymmetry": 0.3, "Vzz_axis": "at right angles to c", "isotope": "63Cu", "quadrupole_coupling_size_MHz": 30.1, "highest_NQR_line_MHz": 15.3}}}, "ground_state": {"method": "r²SCAN", "program": "dft", "energy_above_hull_meV_per_atom": 0, "magnetic_order": "none"}, "notes_on_the_results": {"notes": ["By Löwdin's projections, Cu1's d orbitals hold 9.73 electrons, and dxy + dx²−y² − (dxz + dyz)/2 − dz² is +0.01, with z along the axis of Vzz; Cu2's d orbitals hold 9.76 electrons, and dxy + dx²−y² − (dxz + dyz)/2 − dz² is 0.00, with z along the axis of Vzz. These counts move charge from anions to cations, so they compare only between sites with like neighbours, and to about 0.03 electron. A positive imbalance makes Vzz more positive, but uneven p orbitals, which aren't counted, often outweigh it.", "At La, a coarser mesh of k-points may change the gradient by up to a quarter, or by 0.04 × 10²¹ V/m² where it is small.", "The remaining notes are on the crystal's structure and ground state.", "Learned potentials relaxed some other structures of this formula and put them higher, and DFT didn't calculate them, so one may still be lower."]}, "run_times": {"this_property": ["r²SCAN single point with electric field gradients, 2 runs (6 atoms): 28 s (2,352 k-points) and 50 s (5,120 k-points) on 4 vCPUs (Intel Xeon).", "r²SCAN single point (6 atoms, 1,200 k-points): 21 s on 4 vCPUs (Intel Xeon).", "Together these used 6.6 vCPU-minutes."]}}